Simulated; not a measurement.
{"formula": "LuFe2", "space_group": "Fd-3m", "property": "a structure, formation energy and energy above competing phases from up to four learned potentials", "method": {"name": "a look by learned potentials, starting from the crystal as relaxed in r²SCAN", "program": "UPET 0.3.1; MACE 0.3.16; ASE 3.30", "run_in": "the learned potential PET-OMATPES", "as_run": ["Learned potentials relaxed the crystal again, with its symmetry kept, so the structure and all values here come from their relaxations and not from DFT's. They give no moments and no gap. This is PET-OMATPES's structure."], "in_general": "Up to four learned potentials, and not DFT, relax the crystal, its elements and its likeliest competing phases: PET-MAD 1.6 and PET-OMATPES, which learned r²SCAN, and PET-OMat and MACE-MPA-0, which learned PBE. The first that suits it gives the values. None has dispersion or tells magnetic orders apart. For nine in ten dense, nonmagnetic crystals, volume was within 1% of r²SCAN's, and energy above competing phases within 25 meV per atom. ASE relaxes each structure, and our own scripts compare their energies. A gas is taken as a solid, with a fixed correction to r²SCAN's gas in the potentials that learned that functional.", "caveats": ["In our tests against r²SCAN, PET-OMATPES's formation energies were typically 0.1 eV too high for each Fe (with a scatter of 0.15)."]}, "notes": ["potential | learned from | space group | volume (Å³ per atom) | formation energy (eV per atom) | height above the lowest mixture (meV per atom) | height above the formula's lowest other listed structure (meV per atom)", "In our tests against r²SCAN, PET-OMATPES's formation energies were typically 0.1 eV too high for each Fe (with a scatter of 0.15).", "Fixed settings of the potentials' relaxations of a crystal and its competing phases, unless a run says otherwise: BFGS moves the atoms and the cell together, in steps of up to 0.15 Å, until the forces are under 0.003 eV/Å or ten energies in a row lie within 0.04 meV per atom. It stops after 300 steps, or fewer in a cell of over 20 atoms, and has then settled only if its energy moved by under 2 meV per atom in the last fifth of those steps."], "values": {"volume_in_a_learned_potential_at_its_own_relaxed_structure_in_Å³_per_atom": 15.54, "formation_energy_in_a_learned_potential_at_its_own_relaxed_structures_in_eV_per_atom": -0.081, "energy_above_competing_phases_in_a_learned_potential_at_its_own_relaxed_structures_in_meV_per_atom": -32}, "structure": {"origin_choice": 2, "cell": {"a": 7.214}, "sites": [["Lu", "8a", 0.125, 0.125, 0.125], ["Fe", "16d", 0.5, 0.5, 0.5]], "relaxed_in": "r²SCAN", "starting_structure": "a calculated one from the Materials Project"}, "notes_on_the_results": {"notes": ["Learned potentials relaxed the crystal again, with its symmetry kept, so the structure and all values here come from their relaxations and not from DFT's. They give no moments and no gap. This is PET-OMATPES's structure.", "Relaxed LuFe₂: space group Fd-3m, 6 atoms in the primitive cell, 15.54 Å³ per atom, 10.21 g/cm³", "{\"group\": \"Fd-3m\", \"origin\": 2, \"cell\": {\"a\": 7.199}, \"sites\": [[\"Lu\", \"8a\", 0.125, 0.125, 0.125], [\"Fe\", \"16d\", 0.5, 0.5, 0.5]]}", "Neighbours: Lu has 12 Fe at 2.98 Å and 4 Lu at 3.12 Å. Fe has 6 Fe at 2.55 Å and 6 Lu at 2.98 Å [icosahedron].", "PET-OMATPES | r²SCAN | Fd-3m | 15.54 | −0.081 | −32 | −7", "PET-OMat | PBE | Fd-3m | 15.11 | −0.172 | −60 | −9", "MACE-MPA-0 | PBE | Fd-3m | 15.42 | −0.175 | −58 | −12", "Each potential's energies are on its own scale. It relaxed the elements too, and the listed phases that were likeliest to compete: 4 compounds of other formulas and 2 other structures of this formula. In PET-OMATPES the energy above these competing phases is −32 meV per atom, which is the height above the mixture.", "PET-MAD is left out, since it learned from calculations without spin. Given the above, the following numbers count as no result, and can be far off. PET-MAD gave a volume of 13.87 Å³ per atom, a formation energy of −0.382 eV per atom, a height of −75 meV per atom above the lowest mixture and a height of 16 meV per atom above the formula's lowest other listed structure.", "In PET-OMATPES, the lowest mixture is 84% Lu₆Fe₂₃ (from the Materials Project, space group Fm-3m) and 16% elemental Lu (space group P6_3/mmc), by atoms. In PET-OMat and MACE-MPA-0, it is 89% LuFe₃ (structure by analogy, space group R-3m) and 11% elemental Lu (space group P6_3/mmc), by atoms. In PET-MAD, it is 89% LuFe₃ (structure by analogy, space group P6_3/mmc) and 11% elemental Lu (space group P6_3/mmc), by atoms. In PET-OMATPES, PET-OMat and MACE-MPA-0, the formula's lowest other listed structure is LuFe₂ (space group P6_3/mmc). In PET-MAD, it is LuFe₂ (from the Materials Project, space group P6_3/mmc).", "Relaxing the crystal took 3 steps in PET-OMATPES (from PET-OMat's result), 3 steps in PET-OMat and 2 steps in MACE-MPA-0."]}, "run_times": {"this_calculation": ["The learned potentials MACE-MPA-0, PET-MAD, PET-OMat and PET-OMATPES, relaxation in each, 11 runs: from 16 s (6 atoms) to 35 s (24 atoms) on 4 vCPUs (AMD EPYC), summing to 5.2 min."]}}